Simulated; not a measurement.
{"formula": "ZrTiCSe", "space_group": "P6_3mc", "property": "electric field gradients and quadrupole couplings", "method": {"name": "r²SCAN", "program": "dft", "known_error": "In our tests on 74 crystals, 83 quadrupole couplings of various elements lay typically 10% from the measured ones, and within 25% four times in five, though small ones can be far off."}, "notes": ["The gradients are for atoms at rest. Vzz is the tensor's principal value of largest size. A coupling is the size of eQVzz/h, for the isotope's tabulated quadrupole moment Q (Stone, IAEA, INDC(NDS)-0833, 2021)."], "caution": "Some of these results are doubtful; see the notes after them.", "values": {"sites": {"Zr": {"Vzz_1e21_V_per_m2": 1.95, "asymmetry": 0.0, "isotope": "91Zr", "quadrupole_coupling_size_MHz": 8.3, "highest_NQR_line_MHz": 2.49}, "Ti": {"Vzz_1e21_V_per_m2": 0.79, "asymmetry": 0.0, "Vzz_axis": "along c", "isotope": "49Ti", "quadrupole_coupling_size_MHz": 4.69, "highest_NQR_line_MHz": 1.01}, "C": {"Vzz_1e21_V_per_m2": 0.34, "asymmetry": 0.0}, "Se": {"Vzz_1e21_V_per_m2": 6.37, "asymmetry": 0.0}}}, "structure": {"cell": {"a": 3.381, "c": 12.1}, "sites": [["Zr", "2b", "1/3", "2/3", 0], ["Ti", "2b", "1/3", "2/3", 0.311], ["C", "2a", 0, 0, 0.3972], ["Se", "2b", "1/3", "2/3", 0.6632]], "relaxed_in": "r²SCAN", "starting_structure": "a calculated one from the Open Quantum Materials Database"}, "ground_state": {"method": "r²SCAN", "program": "dft", "energy_above_hull_meV_per_atom": 28, "magnetic_order": "none"}, "notes_on_the_results": {"notes": ["At Zr, C and Se, a coarser mesh of k-points may change the gradient by up to a quarter, or by 0.04 × 10²¹ V/m² where it is small."]}, "run_times": {"this_property": ["r²SCAN single point with electric field gradients (8 atoms, 4,032 k-points): 18 s on 16 vCPUs (AMD EPYC).", "r²SCAN single point with electric field gradients (8 atoms, 2,166 k-points): 39 s on 4 vCPUs (AMD EPYC).", "Together these used 7.4 vCPU-minutes."]}}